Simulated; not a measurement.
{"formula": "Zn2GeF6", "space_group": "P-31m", "property": "Seebeck coefficient against doping and temperature", "of": {"carriers": "electrons"}, "method": {"name": "Boltzmann equation at a constant relaxation time, on HSE06's bands with spin–orbit coupling, as our own script fitted them to its levels and r²SCAN's", "program": "The DFT code and BoltzTraP2 26.3.1", "known_error": "In our only tests with gaps over 1 eV in r²SCAN, on three oxides and TiCoSb, whose gaps reach 2.2 eV, it fell short of all 14 measured coefficients, typically by a third."}, "notes": ["BoltzTraP2 interpolated the bands from 112 k-points that symmetry leaves distinct, and misses further points near the edges by about 1 meV.", "Each mass is that of one parabolic band with as many electrons and the same conductivity or Seebeck coefficient.", "The values without an axis are for grains of all orientations side by side.", "While one sign of carrier conducts, the coefficient depends on how the relaxation time changes with energy, and not on its length. The second set of values has scattering in proportion to the density of states, which in doped crystals missed measurements by more, nearly always falling short, and sometimes had the wrong sign.", "Doping only moves the Fermi level in the static crystal's bands, which is crude at 10²¹ per cm³. Phonon drag and polarons are left out, and whether the crystal can be so doped or so heated isn't calculated.", "The remaining notes are on the crystal's structure and ground state.", "The gap of a halide in r²SCAN is typically 25 to 35% too narrow, by our tests."], "caution": "Some of these results are doubtful; see the notes after them.", "values": {"net_doping_per_cm3": [1e+18, 1e+19, 1e+20, 1e+21], "seebeck_coefficient_microvolt_per_K": {"300 K": [-437, -244, -86, -22], "600 K": [-528, -331, -151, -49], "900 K": [-583, -386, -198, -79]}, "seebeck_coefficient_with_scattering_by_density_of_states_microvolt_per_K": {"300 K": [-386, -198, -57, -2], "600 K": [-477, -282, -108, 0], "900 K": [-528, -331, -146, -6]}, "seebeck_coefficient_by_axis_microvolt_per_K": {"a": {"300 K": [-437, -244, -87, -22], "600 K": [-528, -332, -151, -49], "900 K": [-584, -387, -199, -76]}, "c": {"300 K": [-436, -243, -85, -21], "600 K": [-526, -330, -149, -51], "900 K": [-582, -384, -197, -86]}}, "conductivity_over_relaxation_time_1e18_per_ohm_m_s": {"300 K": [0.043, 0.43, 4.1, 32], "600 K": [0.041, 0.41, 4.0, 32], "900 K": [0.039, 0.39, 3.8, 30]}, "conductivity_over_relaxation_time_by_axis_1e18_per_ohm_m_s": {"a": {"300 K": [0.045, 0.45, 4.3, 34], "600 K": [0.043, 0.43, 4.2, 34], "900 K": [0.041, 0.41, 4.0, 32]}, "c": {"300 K": [0.039, 0.39, 3.7, 28], "600 K": [0.037, 0.37, 3.5, 27], "900 K": [0.035, 0.35, 3.4, 27]}}, "fermi_level_above_the_conduction_band_bottom_eV": {"300 K": [-0.07, 0.0, 0.11, 0.48], "600 K": [-0.19, -0.06, 0.09, 0.47], "900 K": [-0.33, -0.15, 0.06, 0.44]}, "conductivity_mass_in_electron_masses": {"300 K": [0.66, 0.66, 0.69, 0.88], "600 K": [0.68, 0.69, 0.71, 0.89], "900 K": [0.72, 0.72, 0.74, 0.93]}, "seebeck_mass_in_electron_masses": {"300 K": [0.64, 0.64, 0.65, 0.72], "600 K": [0.65, 0.65, 0.66, 0.83], "900 K": [0.67, 0.67, 0.68, 0.91]}, "highest_power_factor_over_relaxation_time_1e10_W_per_m_K2_s": {"300 K": 3.3, "600 K": 9.1, "900 K": 19}, "doping_at_that_power_factor_per_cm3": {"300 K": 5e+19, "600 K": 1e+20, "900 K": 1e+21}, "seebeck_coefficient_at_that_power_factor_microvolt_per_K": {"300 K": -130, "600 K": -135, "900 K": -79}, "with_a_coefficient_of_at_least_100_microvolt_per_K": {"highest_power_factor_over_relaxation_time_1e10_W_per_m_K2_s": {"900 K": 17}, "doping_at_that_power_factor_per_cm3": {"900 K": 3e+20}, "seebeck_coefficient_at_that_power_factor_microvolt_per_K": {"900 K": -122}}, "gap_of_these_bands_eV": 4.9}, "structure": {"cell": {"a": 5.279, "c": 4.768}, "sites": [["Zn", "2c", "1/3", "2/3", 0], ["Ge", "1b", 0, 0, 0.5], ["F", "6k", 0.351, 0, 0.2282]], "relaxed_in": "r²SCAN", "starting_structure": "a calculated one from the Alexandria database"}, "ground_state": {"method": "r²SCAN", "program": "dft", "energy_above_hull_meV_per_atom": 108, "magnetic_order": "none"}, "notes_on_the_results": {"notes": ["The bands are r²SCAN's, corrected by a fit to HSE06's own levels at 43 k-points. Near the edges the fit misses a point that is left out of it by about 1 meV, on average.", "The bands have a gap of 4.90 eV, against a gap of 3.87 eV in r²SCAN with spin–orbit coupling.", "Within 0.3 eV of their bottom, the conduction bands have minima at A (one valley). Valleys with a barrier of under 15 meV between them count as one.", "The highest power factor is sought among the dopings of 10¹⁷ to 10²¹ per cm³ that give the coefficient the carriers' own sign, and leave the Fermi level within 0.5 eV of the gap. At 900 K it is still rising at one of those limits. At 900 K its coefficient is under 100 μV/K in size, so the carriers' own conduction of heat would leave a poor thermoelectric."]}, "run_times": {"this_property": ["r²SCAN+SOC single point with band energies, 2 runs (9 atoms, 96 k-points): 8 s (bands at 97 k-points) and 9 s (bands at 52 k-points) on 16 vCPUs (Intel Xeon).", "r²SCAN+SOC single point with band energies, 2 runs (9 atoms, 96 k-points): 12 s (bands at 3 k-points) and 13 s (bands at 13 k-points) on 4 vCPUs (Intel Xeon).", "Gaussian-process model of a hybrid's correction to the bands, 3 runs: 1 s each on 4 vCPUs (AMD EPYC), summing to 3 s.", "HSE06+SOC single point with band energies, 2 runs (9 atoms, 4×4×4 k-mesh, light settings): 2.0 min (bands at 18 k-points) and 2.2 min (bands at 12 k-points) on 16 vCPUs (Intel Xeon).", "BoltzTraP2, band interpolation and Boltzmann transport (9 atoms, 3 bands, 112 irreducible k-points): 3 s on 4 vCPUs (AMD EPYC).", "BoltzTraP2, band interpolation and search for valleys (9 atoms, 3 bands, 112 irreducible k-points): 2 s on 4 vCPUs (AMD EPYC).", "Together these used 74 vCPU-minutes."]}}